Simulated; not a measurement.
{"formula": "K2Pb2TeS2", "space_group": "C2/m", "property": "band gap", "method": {"name": "HSE06, without phonons or spin–orbit coupling, but for the values that name the coupling", "program": "dft", "known_error": "In our tests on 56 compounds of Tl, Pb or Bi, HSE06 without spin–orbit coupling missed the measured gap by 0.5 eV on average, and was usually too wide."}, "notes": ["The change that spin–orbit coupling makes to the gap is from HSE06 made self-consistent with it.", "In our tests on 16 gaps under 4 eV, HSE06 with the coupling was 0.2 eV narrower than measured on average, and it can be 1 eV narrower in an ionic crystal.", "Coordinates of k are in the reciprocal axes of the conventional cell.", "The remaining notes are on the crystal's structure and ground state.", "The ground state's two gaps alone don't show whether spin–orbit coupling has inverted the bands."], "structure": {"cell": {"a": 14.342, "b": 4.415, "c": 8.384, "beta": 112.26}, "sites": [["K", "4i", 0.4722, 0, 0.2861], ["Pb", "4i", 0.2176, 0, 0.2878], ["Te", "2a", 0, 0, 0], ["S", "4i", 0.1462, 0, 0.5363]], "relaxed_in": "r²SCAN+rVV10", "starting_structure": "a calculated one from the Alexandria database"}, "values": {"band_gap_eV": 1.46, "gap_type": "direct", "valence_top_at": "zone-boundary point k = (0, 0, 0.5)", "conduction_bottom_at": "zone-boundary point k = (0, 0, 0.5)", "least_direct_gap_eV": 1.46, "band_gap_with_spin_orbit_eV": 1.01, "least_direct_gap_with_spin_orbit_eV": 1.01}, "ground_state": {"method": "r²SCAN+rVV10", "program": "dft", "energy_above_hull_meV_per_atom": 134, "band_gap_eV": 0.99, "band_gap_with_spin_orbit_eV": 0.65, "magnetic_order": "none"}, "run_times": {"this_property": ["HSE06 single point with band energies, 3 runs (7 atoms): from 14 s (30 k-points, bands at 6 k-points) to 25 s (72 k-points, bands at 4 k-points) on 16 vCPUs (Intel Xeon), summing to 53 s.", "HSE06+SOC single point with band energies (7 atoms, 45 k-points, bands at 1 k-point): 97 s on 16 vCPUs (Intel Xeon).", "Together these used 40 vCPU-minutes."]}}